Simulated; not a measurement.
{"formula": "Hf3O3N2", "space_group": "Cmc2_1", "property": "electronic permittivity and Born charges", "method": {"name": "HSE06 perturbation theory, with the ions held, on the structure from r²SCAN", "program": "dft", "known_error": "In our tests of HSE06 on 19 crystals without moments, the electronic permittivity was typically 2% from the measured one, and at worst 35% too low."}, "notes": ["The indices and the reflectance, at normal incidence, hold well below the gap and above the vibrations, and the polarisability is by Clausius and Mossotti's relation. A single permittivity is a mean over directions, and the single index and the reflectance follow from the mean electronic permittivity. The principal indices are listed lowest first, and the birefringence is their spread.", "Tensors have x along a and y in the plane of a and b, and a Born tensor is that of the atom at its site's listed position, with a row for each direction of the field. An element's sites are numbered in the structure's order.", "The structure's stability wasn't tested in HSE06.", "The values leave out spin–orbit coupling.", "The remaining notes are on the crystal's structure and ground state.", "The gap in r²SCAN is typically 20 to 30% too narrow, by our tests."], "values": {"electronic_permittivity": 4.72, "refractive_index": 2.17, "principal_refractive_indices": [2.107, 2.185, 2.226], "birefringence": 0.12, "reflectance_below_the_gap": 0.137, "electronic_polarisability_Å3_per_formula_unit": 14.8, "electronic_permittivity_tensor": [[4.44, 0, 0], [0, 4.96, 0], [0, 0, 4.78]], "born_charges_e": [{"site": "Hf1", "mean": 4.56, "tensor": [[4.84, 0, 0], [0, 4.74, 0.53], [0, 0.52, 4.11]]}, {"site": "Hf2", "mean": 4.83, "tensor": [[4.4, 0, 0], [0, 6.01, 0.11], [0, 0.33, 4.08]]}, {"site": "Hf3", "mean": 5.16, "tensor": [[4.27, 0, 0], [0, 4.55, -0.26], [0, -0.91, 6.67]]}, {"site": "O1", "mean": -2.53, "tensor": [[-0.78, 0, 0], [0, -3.64, -0.68], [0, -0.92, -3.17]]}, {"site": "O2", "mean": -2.65, "tensor": [[-3.52, 0, 0], [0, -1.74, 0.33], [0, 0.05, -2.69]]}, {"site": "O3", "mean": -2.67, "tensor": [[-3.68, 0, 0], [0, -2.33, -0.29], [0, -0.1, -2.0]]}, {"site": "N1", "mean": -3.31, "tensor": [[-1.2, 0, 0], [0, -4.75, 0.39], [0, 1.1, -4.0]]}, {"site": "N2", "mean": -3.39, "tensor": [[-4.33, 0, 0], [0, -2.84, 0.05], [0, 0.26, -3.0]]}]}, "structure": {"cell": {"a": 3.939, "b": 10.621, "c": 10.708}, "sites": [["Hf", "4a", 0, 0.1362, 0], ["Hf", "4a", 0, 0.1363, 0.3851], ["Hf", "4a", 0, 0.1847, 0.6949], ["O", "4a", 0, 0.0438, 0.5631], ["O", "4a", 0, 0.2455, 0.2066], ["O", "4a", 0, 0.309, 0.8646], ["N", "4a", 0, 0.0475, 0.8316], ["N", "4a", 0, 0.294, 0.5213]], "relaxed_in": "r²SCAN", "starting_structure": "a calculated one from the Alexandria database"}, "ground_state": {"method": "r²SCAN", "program": "dft", "energy_above_hull_meV_per_atom": 89, "magnetic_order": "none"}, "notes_on_the_results": {"notes": ["The remaining notes are on the crystal's structure and ground state.", "The crystal lies 89 meV per atom above another structure of this formula, one from our own calculations in space group Cmc2_1 too but with its atoms arranged differently."]}, "run_times": {"this_property": ["HSE06 single point (16 atoms, 12 k-points): 32 s on 16 vCPUs (Intel Xeon).", "HSE06 DFPT permittivity and Born charges with their ground state (16 atoms, 12 k-points, further k-points of its own for the field's response): 2.3 min on 16 vCPUs (Intel Xeon).", "Together these used 45 vCPU-minutes."]}}